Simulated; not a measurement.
{"formula": "LuPt2Cu3", "space_group": "R3m", "property": "Bader charges", "method": {"name": "r²SCAN, with Bader's analysis of the density", "program": "our DFT code", "known_error": "In our tests on over 100 crystals, our DFT code's and VASP's mean charges of an element differed by 0.01 e in the median, and by about 0.3 e at most, in perchlorates, where our DFT code's match a calculation with all the electrons."}, "notes": ["Sites are numbered by element in the order of the structure's list, and are given only where an element's atoms differ by 0.05 e or more.", "A Bader charge is not an oxidation state: in a salt it's usually smaller, and in an alloy it also counts how the atoms share the space.", "Our own script averages the atoms' charges, and gives any maximum of the density on a bond between two like atoms of a non-metal or metalloid to those atoms.", "Electrons between the atoms, as in an electride, count as an atom's unless the density has a maximum there.", "The values leave out spin–orbit coupling."], "structure": {"cell": {"a": 4.917, "c": 12.764}, "sites": [["Lu", "3a", 0, 0, 0], ["Pt", "3a", 0, 0, 0.2286], ["Pt", "3a", 0, 0, 0.6311], ["Cu", "9b", 0.1662, 0.8338, 0.4644]], "relaxed_in": "r²SCAN", "starting_structure": "a calculated one, made by putting other elements into a structure from the Materials Project or the Crystallography Open Database and relaxing it with the learned potential PET-OMat"}, "values": {"mean_charges_e": {"Lu": 1.77, "Pt": -0.92, "Cu": 0.02}, "charges_of_unlike_sites_e": {"Pt1": -0.84, "Pt2": -0.99}, "mean_basin_volumes_Å3": {"Lu": 13.0, "Pt": 20.2, "Cu": 11.9}}, "ground_state": {"method": "r²SCAN", "program": "our DFT code", "energy_above_hull_meV_per_atom": 33, "magnetic_order": "none"}, "run_times": {"this_property": ["Our DFT code, r²SCAN single point with Bader charges (6 atoms, 1,024 k-points): 52 s on 4 vCPUs (Intel Xeon)."]}}